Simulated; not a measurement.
{"formula": "Ag2ZnSiO4", "space_group": "Pc", "property": "pair of antisites", "of": {"defect": "two of Ag, Si and Zn on each other's sites", "charge": 0}, "method": {"name": "r²SCAN supercell, relaxed in a fixed cell", "program": "dft", "known_error": "It wasn't checked against measurement; in our tests larger cells changed it by up to 0.52 eV, and may change it by more where the two atoms aren't neighbours or leave their sites."}, "notes": ["Only the neutral defect was calculated, though in a crystal with a gap a charged one may cost less.", "An element's sites are numbered in the order in which the structure lists them.", "The remaining notes are on the crystal's structure and ground state.", "r²SCAN puts Cu's and Ag's filled d levels too high, so such a compound's gap is typically 0.8 to 1.5 eV too narrow, and can close."], "values": {"energy_to_exchange_two_nearby_atoms_eV": null}, "structure": {"cell": {"a": 5.467, "b": 5.456, "c": 8.774, "beta": 127.51}, "sites": [["Ag", "2a", 0, 0.1995, 0], ["Ag", "2a", 0.2197, 0.2981, 0.7356], ["Zn", "2a", 0.4809, 0.1914, 0.4924], ["Si", "2a", 0.7343, 0.3115, 0.2442], ["O", "2a", 0.0648, 0.2894, 0.2816], ["O", "2a", 0.4742, 0.1536, 0.0517], ["O", "2a", 0.6248, 0.4017, 0.7112], ["O", "2a", 0.7692, 0.2069, 0.4313]], "relaxed_in": "r²SCAN", "starting_structure": "a measured one from the Crystallography Open Database"}, "ground_state": {"method": "r²SCAN", "program": "dft", "energy_above_hull_meV_per_atom": 15, "magnetic_order": "none"}, "notes_on_the_results": {"notes": ["Its energy isn't settled. Of the 8 atoms over 5.1 Å away, it moves 1 by more than the 0.5 Å that is allowed. The largest such move is O's 0.56 Å, so the supercell may be too small for it, or the crystal unstable. In a supercell of 64 atoms that repeats every 10.3 Å, the calculation gave 1.15 eV for the exchange of Ag1–Zn (3.42 Å). A lone swap's energy in this crystal may be very different, so nothing here counts as a value. A learned potential (PET-OMat) gave DFT its first guess."]}, "run_times": {"this_property": ["The learned potential PET-OMat, relaxations of a supercell with an antisite pair (64 atoms, 20 defect positions): 2.9 min on 16 vCPUs (AMD EPYC).", "r²SCAN relaxation in a fixed cell, 13 runs (64 atoms, 2×2×2 k-mesh): from 26 s (6 steps) to 37 s (7 steps) on 16 vCPUs (AMD EPYC), summing to 6.9 min.", "r²SCAN single point, 29 runs (64 atoms): from 22 s (2×2×2 k-mesh, spin-polarised) to 44 s (24 k-points) on 16 vCPUs (AMD EPYC), summing to 16 min.", "r²SCAN single point, 2 runs (16 atoms): 11 s (32 k-points) and 22 s (96 k-points) on 4 vCPUs (AMD EPYC).", "Together these used 6.9 vCPU-hours.", "Its runs, timed or not, include those on the perfect crystal."]}}